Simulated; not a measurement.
{"formula": "ErPt2", "space_group": "Fd-3m", "property": "orbital make-up of the electronic states", "method": {"name": "r²SCAN, with Löwdin's projections of the states", "program": "our DFT code", "known_error": "In our tests on 61 crystals, our DFT code and VASP agreed within 0.05 eV on a centre and 1 point on a share nine times in ten, but another choice of orbitals often changes a share by 10 to 60% of itself, and typically moves a centre by 0.1 eV, or by 0.3 for an early metal's d and 0.7 for a metal's p."}, "notes": ["Our DFT code projects the states on free atoms' orbitals, made orthogonal by Löwdin's method, and our own script averages over energy, so counts and shares are approximate.", "A shell's centre is the mean energy of the middle 80% of its filled states, over all its element's atoms, and its marks are the means around their 10% and 90% points. Its count includes its share of the bonds, so a formally empty shell has one too.", "Energies are from the Fermi level, and states are counted down to −12 eV, or −17 for Er 5d. A shell may have gaps between its marks, so its centre is a mean and needn't be a level. Weight in a distant band can pull a mark far out, and the centre too.", "Densities of states are of both spins, and are converged to about 5%, except beside narrow peaks and in dips. Those at the Fermi level are averaged over about 0.1 eV, so beside a steep edge they take in its tail.", "The rest of the states lies in shells that aren't named, such as most elements' outer s, or in no orbital, as between the atoms. Most metals' empty p shells aren't projected on, so their neighbours' counts and shares take in part of that weight.", "The d shell of Er is wide enough to take in part of the neighbours' states, so its weight in the filled states and at the Fermi level can be too high.", "These states are calculated without spin–orbit coupling, which would split Pt 5d.", "The remaining notes are on the crystal's structure and ground state.", "Er is calculated as trivalent, with its 4f electrons held in the core, so their moment and levels are left out. Its PAW file is pslibrary's, regenerated with an added f projector that was set by agreement with VASP.", "The ground state's values with spin–orbit coupling are our DFT code's without it, plus the changes that VASP finds in r²SCAN, since our DFT code can't add it with our PAW files that hold 4f electrons in the core."], "values": {"filled_shells": {"Er 5d": {"electrons_per_atom": 2.1, "centre_eV": -3.22, "lower_mark_eV": -6.1, "upper_mark_eV": -0.4}, "Pt 5d": {"electrons_per_atom": 8.9, "centre_eV": -3.71, "lower_mark_eV": -5.9, "upper_mark_eV": -1.4}}, "states_at_the_fermi_level_per_eV_per_atom": 0.53, "mean_states_per_eV_per_atom_in_ranges_from_the_fermi_level": {"−1.5 to 0 eV": 0.59, "−0.3 to 0 eV": 0.49, "0 to 0.3 eV": 0.57, "0 to 1.5 eV": 0.49}, "shares_at_the_fermi_level_percent": {"Pt 5d": 35, "Er 5d": 34, "the rest": 31}, "states_at_the_fermi_level_per_eV_per_atom_of_its_element": {"Er 5d": 0.54, "Pt 5d": 0.27}}, "structure": {"origin_choice": 2, "cell": {"a": 7.6}, "sites": [["Er", "8a", 0.125, 0.125, 0.125], ["Pt", "16d", 0.5, 0.5, 0.5]], "relaxed_in": "r²SCAN", "starting_structure": "a measured one from the Crystallography Open Database"}, "ground_state": {"method": "r²SCAN", "program": "our DFT code", "energy_above_hull_meV_per_atom": 58, "magnetic_order_without_4f_moments": "none"}, "notes_on_the_results": {"notes": ["Within 1.5 eV of the Fermi level the density of states, per eV and atom and averaged over about 0.1 eV, is highest (1.14) at the upper end of that range. Within 1.5 eV of the Fermi level it is lowest (0.20) at +0.90 eV."]}, "run_times": {"this_property": ["Our DFT code, r²SCAN single point with density of states (6 atoms, 8×8×8 k-mesh, 15×15×15 k-mesh for the density of states): 20 s on 4 vCPUs (AMD EPYC)."]}}